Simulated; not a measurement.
{"formula": "AgHgS", "space_group": "C2/m", "property": "spin–orbit splittings at the band edges", "method": {"name": "r²SCAN with spin–orbit coupling", "program": "dft", "known_error": "In our tests on 11 semiconductors with no atom heavier than tellurium, r²SCAN's split-off energies were typically 5% under the measured ones (in Carrier and Wei, arXiv:cond-mat/0403409), while its gaps are usually too narrow, and its spin splittings have had only one test against measurement (Sakano et al., arXiv:1205.3005)."}, "notes": ["The bands, and so the gap, were made self-consistent with spin–orbit coupling, with no atom moved.", "The crystal has an inversion, which with time reversal keeps every level twofold, so no band's spins are split.", "Coordinates of k are in the reciprocal axes of the conventional cell.", "The remaining notes are on the crystal's structure and ground state.", "r²SCAN+rVV10 puts Cu's and Ag's filled d levels too high, so such a compound's gap is typically 0.6 to 1.1 eV too narrow, and can close."], "structure": {"cell": {"a": 6.096, "b": 6.064, "c": 7.827, "beta": 107.19}, "sites": [["Ag", "4e", 0.25, 0.25, 0], ["Hg", "4i", 0.138, 0, 0.4019], ["S", "4i", 0.4214, 0, 0.2381]], "relaxed_in": "r²SCAN+rVV10", "starting_structure": "a calculated one from the Alexandria database"}, "values": {"r²SCAN_gap_without_the_coupling_eV": 1.17, "r²SCAN_gap_with_the_coupling_eV": 1.12, "valence_top_at": "Γ", "conduction_bottom_at": "zone-boundary point k = (1, 0, −0.5)", "valence_spin_splitting_meV": 0, "valence_spin_splitting_coefficient_α_eV_Å": 0, "conduction_spin_splitting_meV": 0, "conduction_spin_splitting_coefficient_α_eV_Å": 0}, "ground_state": {"method": "r²SCAN+rVV10", "program": "dft", "energy_above_hull_meV_per_atom": 24, "magnetic_order": "none"}, "notes_on_the_results": {"notes": ["Without the coupling, neither edge is a threefold level that lies clear of the other bands, so no split-off energy is given."]}, "run_times": {"this_property": ["r²SCAN single point, 2 runs (6 atoms): 4 s (72 k-points) and 13 s (288 k-points) on 4 vCPUs (AMD EPYC).", "r²SCAN single point with band energies, 3 runs (6 atoms, 72 k-points): from 8 s (bands at 20 k-points) to 23 s (bands at 114 k-points) on 4 vCPUs, summing to 39 s.", "r²SCAN+SOC single point with band energies (6 atoms, 72 k-points, with a search for the band edges over many further k-points): 10 s on 16 vCPUs (AMD EPYC).", "Together these used 6.4 vCPU-minutes."]}}